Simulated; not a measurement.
{"material": "amorphous SiO₂/largely crystalline HfO₂ with an oxide layer of 50% B and 50% In", "family": "dipole layers between amorphous silica and largely crystalline hafnia", "design": {"dopant": "B", "codopant": "In", "share": 50}, "added_cations_1e14_per_cm2": {"B": 3.63, "In": 3.63}, "method": "Learned potentials made this structure. NEP89 quenched the two films, and PET-MAD relaxed them, and then, with every mass set to 25 u, melted the middle of the stack at 5000 K, held it at 3200 K for 4.5 ps, cooled it to 1400 K in 9 ps and then to 100 K, and relaxed it. r²SCAN at 500 eV (PAW, Γ point, dipole correction) then relaxed it for up to 12 steps, towards 0.12 eV/Å. Atoms tagged 0 stayed where the potentials put them, and those tagged 2 moved as one body. The undoped stacks' and crystalline oxides' values were calculated beforehand in the DFT code, with the same PAW files. A threshold shift is the vacuum step of a blank, which is the same stack with a layer of HfO₂, less this stack's.", "check_against_measurements": "This method missed its check: for six elements, differences between mean shifts were 0.32 V off, where 0.25 was allowed and predicting no change gives 0.44. That supports a large change's direction, and not its size. The other quantities are unchecked. No measured shift was compared for B. No measured shift was compared for In.", "limits": "There is no silicon channel, gate metal or fixed charge, and the layer was put at the interface by hand. The potentials have no explicit long-range electrostatics. PET-MAD's energies favour large dipoles more than r²SCAN's do, so it probably exaggerates differences between layers. The slab's free faces can set its gap. The melt's height is fixed by an assumed volume for each oxide, which the added thickness mostly repeats.", "note": "This is one small glass. Its step scatters from glass to glass by 0.6 to 1.2 V, depending on the layer, so only the mean of many is a prediction. A state's shares are as the DFT code divides it among the atoms, and another division would give other shares.", "zero_of_the_shifts": "The blank only adds HfO₂ to HfO₂, which should shift nothing, yet its vacuum step lies 0.26 ± 0.05 V from that of the stack with no layer, for an unknown cause. So the zero of these shifts is unsure by about that much, and those from the blank were mostly more negative than the measured ones. This layer's mean shift is negative from the blank and positive from the stack with no layer, so the calculation doesn't show which way it moves a threshold.", "threshold_shift_of_all_cells_V": {"mean": -0.071, "standard_error": 0.074, "cells": 126, "mean_from_the_stack_with_no_layer": 0.189}, "r2SCAN": {"vacuum_step_hafnia_less_silica_eV": -1.436, "slab_gap_eV": 3.531, "highest_filled_state_shares": {"O": 0.95, "Si": 0.0, "Hf": 0.01, "B": 0.0, "In": 0.04}, "lowest_empty_state_shares": {"O": 0.52, "Si": 0.01, "Hf": 0.05, "B": 0.03, "In": 0.38}, "threshold_shift_V": -0.084, "largest_force_left_eV_per_angstrom": 0.095, "dopants": {"B": {"effective_coordination_number": 2.98, "oxygen_bond_angstrom": 1.371, "share_of_its_oxygens_on_Si": 0.42, "share_of_its_oxygens_on_Hf": 0.33}, "In": {"effective_coordination_number": 4.32, "oxygen_bond_angstrom": 2.121, "share_of_its_oxygens_on_Si": 0.14, "share_of_its_oxygens_on_Hf": 0.57}}, "Si_O_Si_bridges": 45, "oxygens_on_one_Si": 6, "O_O_bonds": 0}, "structure_from_the_learned_potentials": {"cell_angstrom": [10.5, 10.5, 29.0], "elements": "O Si O Si O O O Si O O Si Si O O Si Si O Si O Si O O O O O O Si O O Si Si O Si O O O O O O O O O Si O Si Si Si Si O O O O O O O O Si Si O O O O Si Si O O Si O O O O Si O O Hf O Hf O O O O O O O Hf Hf O Hf O O O O O O O O O O O Hf O Hf O O O Hf Hf O Hf O Hf O O O O Hf O O O O O Hf Hf Hf O Hf O Hf O O O O O Hf Hf O Hf Hf Hf O Hf O Hf O O O B In O B O O In In O O O O B O B In O O", "tags": "10011010111001110001011000111001110010000001100101111000100010110011111012112111111111122212211122222221211122212221212122211111222121122221112211111111111111111111", "positions_angstrom": [[6.17, 1.201, 12.254], [8.084, 5.656, 6.644], [2.458, 1.23, 7.84], [1.59, 2.032, 11.034], [4.096, 6.153, 9.971], [4.621, 7.228, 5.549], [2.306, 3.015, 9.93], [8.967, 0.831, 7.228], [3.983, 7.53, 12.206], [5.842, 8.098, 10.442], [3.593, 3.716, 12.528], [7.81, 8.662, 6.846], [7.625, 8.585, 8.479], [8.385, 6.183, 10.926], [3.174, 6.47, 11.268], [6.627, 9.206, 9.589], [8.011, 5.58, 8.272], [2.859, 3.557, 5.811], [8.404, 7.239, 6.317], [7.944, 6.212, 12.518], [5.014, 1.647, 7.287], [2.272, 5.808, 17.67], [9.926, 3.966, 12.635], [6.356, 9.006, 6.214], [0.539, 3.223, 8.009], [4.599, 8.04, 8.012], [6.248, 2.503, 11.296], [9.565, 4.238, 9.907], [6.364, 6.549, 12.528], [5.016, 5.669, 5.963], [3.93, 6.607, 8.439], [7.443, 10.053, 10.725], [1.232, 7.392, 9.262], [2.911, 5.075, 12.005], [9.648, 1.973, 6.28], [4.716, 5.544, 7.541], [1.658, 0.575, 10.328], [10.43, 6.488, 8.996], [6.643, 5.344, 5.879], [5.637, 10.237, 8.802], [2.336, 6.854, 8.196], [2.965, 3.714, 7.423], [6.07, 1.26, 8.434], [7.81, 2.99, 11.396], [5.559, 7.845, 12.021], [10.417, 3.417, 6.49], [4.815, 8.59, 6.483], [10.11, 10.211, 12.738], [9.85, 0.458, 8.523], [10.078, 9.9, 11.137], [0.475, 0.949, 13.253], [2.485, 2.492, 12.336], [1.777, 7.117, 10.779], [3.967, 4.629, 5.216], [7.546, 1.38, 7.787], [0.984, 8.976, 9.088], [7.049, 10.349, 12.283], [3.644, 0.997, 6.698], [3.87, 9.921, 6.268], [9.304, 4.615, 6.259], [5.053, 3.462, 11.843], [1.226, 3.705, 5.508], [9.074, 5.713, 9.512], [9.393, 3.352, 11.218], [8.76, 9.914, 6.441], [3.258, 1.998, 5.452], [0.321, 10.301, 9.727], [6.086, 9.159, 12.828], [5.947, 2.207, 9.736], [10.467, 2.186, 10.976], [0.019, 8.912, 13.641], [2.073, 2.758, 8.375], [4.633, 0.824, 18.03], [3.164, 9.104, 21.962], [5.117, 3.712, 18.126], [8.398, 5.17, 20.031], [1.412, 7.99, 22.248], [1.344, 7.712, 20.146], [4.295, 9.254, 16.505], [10.145, 2.68, 18.225], [1.598, 0.358, 18.618], [1.343, 5.16, 19.856], [4.677, 5.334, 19.332], [1.474, 2.425, 20.156], [3.226, 1.336, 19.539], [2.935, 6.536, 19.536], [4.951, 2.628, 20.064], [10.162, 0.077, 23.35], [8.411, 4.175, 23.776], [4.91, 4.174, 23.784], [6.816, 2.535, 18.135], [8.414, 1.369, 23.725], [1.414, 9.429, 23.774], [4.946, 7.732, 20.127], [6.801, 5.005, 18.029], [9.146, 3.001, 14.656], [10.161, 9.105, 21.961], [8.411, 9.427, 23.776], [4.912, 6.617, 23.727], [3.163, 5.324, 23.352], [10.159, 1.327, 21.766], [3.164, 0.074, 23.353], [1.409, 6.619, 23.719], [8.407, 2.268, 20.093], [1.408, 1.37, 23.723], [10.328, 1.321, 19.668], [10.208, 6.482, 19.643], [9.966, 5.201, 17.952], [6.662, 0.075, 23.353], [3.164, 3.855, 21.962], [8.41, 2.739, 22.25], [4.783, 10.455, 20.191], [6.658, 3.856, 21.963], [3.164, 1.328, 21.77], [4.912, 9.426, 23.78], [1.351, 3.93, 18.16], [6.657, 6.578, 21.771], [9.636, 10.161, 18.871], [6.66, 9.106, 21.96], [8.42, 7.719, 20.004], [10.162, 6.577, 21.766], [8.411, 7.99, 22.25], [6.66, 5.324, 23.354], [0.428, 9.807, 17.205], [1.909, 8.706, 16.348], [8.313, 8.73, 18.148], [3.156, 1.943, 15.229], [5.095, 9.182, 18.625], [1.415, 4.177, 23.776], [3.163, 6.578, 21.769], [4.915, 1.368, 23.729], [8.03, 4.923, 13.544], [8.413, 6.616, 23.72], [8.434, 3.865, 18.569], [6.552, 6.332, 19.602], [10.163, 3.853, 21.961], [4.912, 7.988, 22.251], [1.414, 2.739, 22.249], [10.163, 5.325, 23.349], [10.221, 7.766, 17.884], [6.452, 1.256, 19.681], [6.532, 7.711, 18.08], [4.911, 2.738, 22.253], [6.66, 1.33, 21.769], [8.474, 0.037, 13.127], [6.556, 0.803, 15.105], [8.998, 3.954, 13.688], [4.781, 0.79, 15.961], [0.036, 0.886, 16.03], [9.91, 7.691, 13.842], [3.131, 3.012, 18.289], [4.766, 3.423, 16.181], [0.711, 6.286, 16.386], [8.52, 0.829, 15.314], [3.753, 3.966, 14.116], [10.371, 6.729, 14.657], [8.941, 9.472, 16.399], [6.965, 10.154, 18.63], [3.858, 3.153, 15.203], [8.762, 7.471, 13.11], [3.128, 8.677, 16.939], [0.872, 2.369, 14.797], [1.174, 4.002, 16.082], [3.292, 8.171, 18.227]]}, "structure_after_r2SCAN": {"cell_angstrom": [10.5, 10.5, 29.0], "elements": "O Si O Si O O O Si O O Si Si O O Si Si O Si O Si O O O O O O Si O O Si Si O Si O O O O O O O O O Si O Si Si Si Si O O O O O O O O Si Si O O O O Si Si O O Si O O O O Si O O Hf O Hf O O O O O O O Hf Hf O Hf O O O O O O O O O O O Hf O Hf O O O Hf Hf O Hf O Hf O O O O Hf O O O O O Hf Hf Hf O Hf O Hf O O O O O Hf Hf O Hf Hf Hf O Hf O Hf O O O B In O B O O In In O O O O B O B In O O", "tags": "10011010111001110001011000111001110010000001100101111000100010110011111012112111111111122212211122222221211122212221212122211111222121122221112211111111111111111111", "positions_angstrom": [[6.121, 1.21, 12.222], [8.084, 5.656, 6.644], [2.458, 1.23, 7.84], [1.522, 2.019, 11.023], [4.087, 6.167, 9.973], [4.621, 7.228, 5.549], [2.271, 3.002, 9.932], [8.967, 0.831, 7.228], [3.961, 7.552, 12.196], [5.849, 8.087, 10.432], [3.523, 3.733, 12.464], [7.81, 8.662, 6.846], [7.625, 8.585, 8.479], [8.369, 6.207, 10.912], [3.152, 6.499, 11.258], [6.622, 9.204, 9.585], [8.011, 5.58, 8.272], [2.859, 3.557, 5.811], [8.404, 7.239, 6.317], [7.908, 6.232, 12.494], [5.014, 1.647, 7.287], [2.107, 5.702, 17.521], [9.883, 3.908, 12.614], [6.356, 9.006, 6.214], [0.539, 3.223, 8.009], [4.599, 8.04, 8.012], [6.196, 2.517, 11.274], [9.535, 4.25, 9.898], [6.326, 6.542, 12.514], [5.016, 5.669, 5.963], [3.93, 6.607, 8.439], [7.419, 10.067, 10.715], [1.228, 7.397, 9.252], [2.851, 5.102, 11.97], [9.648, 1.973, 6.28], [4.716, 5.544, 7.541], [1.631, 0.562, 10.332], [10.43, 6.488, 8.996], [6.643, 5.344, 5.879], [5.637, 10.237, 8.802], [2.336, 6.854, 8.196], [2.965, 3.714, 7.423], [6.07, 1.26, 8.434], [7.752, 3.015, 11.38], [5.54, 7.848, 12.007], [10.417, 3.417, 6.49], [4.815, 8.59, 6.483], [10.067, 10.201, 12.67], [9.85, 0.458, 8.523], [10.028, 9.864, 11.084], [0.473, 0.94, 13.105], [2.407, 2.518, 12.311], [1.761, 7.15, 10.773], [3.967, 4.629, 5.216], [7.546, 1.38, 7.787], [0.984, 8.976, 9.088], [7.006, 10.364, 12.266], [3.644, 0.997, 6.698], [3.87, 9.921, 6.268], [9.304, 4.615, 6.259], [4.984, 3.468, 11.792], [1.226, 3.705, 5.508], [9.068, 5.729, 9.509], [9.34, 3.338, 11.184], [8.76, 9.914, 6.441], [3.258, 1.998, 5.452], [0.306, 10.293, 9.71], [6.062, 9.164, 12.811], [5.919, 2.22, 9.715], [10.4, 2.17, 10.895], [-0.008, 8.916, 13.576], [2.073, 2.758, 8.375], [4.436, 0.726, 17.841], [2.956, 9.018, 21.761], [4.929, 3.631, 17.984], [8.211, 5.075, 19.848], [1.204, 7.904, 22.047], [1.145, 7.637, 19.938], [4.15, 9.164, 16.303], [9.943, 2.58, 18.038], [1.412, 0.253, 18.447], [1.141, 5.079, 19.69], [4.486, 5.252, 19.178], [1.267, 2.346, 19.944], [3.029, 1.232, 19.346], [2.754, 6.462, 19.345], [4.76, 2.531, 19.872], [9.954, -0.009, 23.149], [8.203, 4.088, 23.576], [4.702, 4.088, 23.583], [6.624, 2.446, 17.96], [8.206, 1.282, 23.524], [1.206, 9.342, 23.573], [4.754, 7.655, 19.93], [6.608, 4.92, 17.862], [9.016, 2.951, 14.597], [9.953, 9.018, 21.76], [8.203, 9.34, 23.575], [4.703, 6.531, 23.526], [2.955, 5.238, 23.152], [9.951, 1.241, 21.565], [2.956, -0.013, 23.152], [1.201, 6.532, 23.518], [8.212, 2.172, 19.902], [1.2, 1.284, 23.522], [10.124, 1.218, 19.473], [10.016, 6.401, 19.448], [9.781, 5.106, 17.769], [6.454, -0.011, 23.152], [2.956, 3.768, 21.761], [8.202, 2.652, 22.05], [4.59, 10.363, 19.994], [6.45, 3.769, 21.762], [2.956, 1.241, 21.57], [4.704, 9.339, 23.579], [1.164, 3.819, 18.031], [6.448, 6.492, 21.57], [9.453, 10.058, 18.676], [6.451, 9.02, 21.76], [8.226, 7.633, 19.793], [9.954, 6.49, 21.565], [8.202, 7.904, 22.049], [6.452, 5.237, 23.154], [0.269, 9.699, 17.024], [1.759, 8.632, 16.149], [8.124, 8.648, 17.926], [3.033, 1.884, 15.045], [4.917, 9.088, 18.424], [1.207, 4.09, 23.575], [2.955, 6.491, 21.568], [4.707, 1.282, 23.528], [8.014, 4.943, 13.51], [8.205, 6.529, 23.519], [8.238, 3.778, 18.384], [6.364, 6.255, 19.405], [9.955, 3.766, 21.76], [4.704, 7.901, 22.05], [1.206, 2.652, 22.048], [9.955, 5.238, 23.148], [10.032, 7.668, 17.665], [6.262, 1.158, 19.491], [6.348, 7.62, 17.879], [4.703, 2.651, 22.052], [6.452, 1.243, 21.568], [8.447, 0.06, 13.077], [6.44, 0.711, 14.983], [8.93, 3.923, 13.647], [4.641, 0.703, 15.783], [-0.076, 0.808, 15.885], [9.888, 7.688, 13.733], [2.949, 2.915, 18.108], [4.676, 3.269, 16.046], [0.555, 6.145, 16.219], [8.393, 0.838, 15.24], [3.679, 3.968, 14.05], [10.412, 6.676, 14.438], [8.777, 9.413, 16.203], [6.782, 10.059, 18.446], [3.754, 3.078, 15.07], [8.688, 7.519, 13.076], [2.977, 8.59, 16.729], [0.797, 2.296, 14.676], [1.034, 3.918, 15.95], [3.129, 8.064, 18.013]]}, "run_times": ["melt and quench of 2 cells with the learned potential PET-MAD, 64 runs (164 atoms): 2,041 to 6,182 s each on 4 vCPUs (AMD EPYC, Intel Xeon).", "r²SCAN relaxation, 128 runs (164 atoms): 115 to 1,090 s each on 16 vCPUs (AMD EPYC, Intel Xeon).", "HSE06 single point, 4 runs (164 atoms): 442 to 849 s each on 16 vCPUs (AMD EPYC, Intel Xeon)."]}